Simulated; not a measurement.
{"formula": "Au4Zn3", "space_group": "R-3", "property": "optical response and colour of a metal", "method": {"name": "r²SCAN", "program": "dft", "known_error": "In our tests on 21 metals, its reflectance near 633 nm missed the measured one by 4 percentage points in the median, but by 19 to 28 in copper, TiN and AuAl₂, and in an earlier test by 38 in VN."}, "notes": ["The spectrum is that of independent particles, without local fields or spin–orbit coupling. The free electrons' damping isn't calculated, but taken as 0.1 eV. The transitions between bands are smeared by 0.1 eV, and their lifetimes, which would smooth peaks and dips, are left out.", "A reflectance is a flat surface's at normal incidence, and the colour is that of its mirror reflection in daylight. They and ε are means over polarisations. The film is free-standing and has that mean ε, and the sunlight is AM1.5G. The sphere is far smaller than the wavelength, and a value for a range is a mean over photon energy.", "r²SCAN puts the filled d bands of Au too high, so any transitions from them begin too low, in a true metal by some tenths of an eV.", "The lowest plasmon is taken as the first energy at which ε₁ rises through zero with an ε₂ under 2, or under 5 if that zero is sharp."], "values": {"unscreened_plasma_energy_of_free_electrons_eV": 7.64, "least_unscreened_plasma_energy_over_polarisations_eV": 7.35, "polarisation_of_plasmon_and_onset": "none, as they are those of the mean ε", "lowest_plasmon_eV": null, "interband_onset_eV": null, "reflectance_percent": {"450 nm": 63, "550 nm": 64, "633 nm": 79, "650 nm": 82}, "permittivity_at_633_nm": {"ε1": -13, "ε2": 7.1}, "interband_ε2": {"0.5 eV": 111, "0.75 eV": 40, "1 eV": 16, "1.25 eV": 8.8, "1.5 eV": 5.5, "2 eV": 6.7, "3 eV": 8.7, "5 eV": 4.0}, "plasmonic_quality_−ε1/ε2_at_633_nm": 1.9, "colour_CIELAB": {"L*": 85, "a*": 8, "b*": 4, "C*": 8}, "sunlight_absorbed_by_an_opaque_piece_percent": 18, "daylight_through_a_10_nm_film_percent": 36, "width_of_hyperbolic_range_eV": 0.0, "absorption_of_a_small_sphere_in_water_um2_per_um3": {"400 to 700 nm": 20, "700 to 1350 nm": 1.1}, "mean_interband_ε2_from_800_to_2500_nm": 28}, "structure": {"cell": {"a": 11.865, "c": 5.498}, "sites": [["Au", "3a", 0, 0, 0], ["Au", "3b", 0, 0, 0.5], ["Au", "18f", 0.051, 0.2526, 0.1848], ["Zn", "18f", 0.0501, 0.2316, 0.6908]], "relaxed_in": "r²SCAN", "starting_structure": "a calculated one from the Alexandria database"}, "ground_state": {"method": "r²SCAN", "program": "dft", "energy_above_hull_meV_per_atom": 15, "magnetic_order": "none"}, "notes_on_the_results": {"notes": ["The free electrons' plasma energy is 7.64 eV (7.8 across c and 7.4 along c). The mean ε₁ first rises through zero at 5.99 eV, but with an ε₂ of 3.6 that is too damped to count as a plasmon. With such a loss a zero counts only if its width is under a fifth of its energy, and this one's width is more than that energy. The mean ε has no plasmon up to 22 eV.", "Up to 8 eV, the mean ε₂ of the transitions between bands has a local peak of 11 at 2.5 eV. It is already over 1 at 0.3 eV, the lowest energy that is looked at, so no onset is given.", "At 633 nm, depending on the polarisation, it reflects 78% across c and 82% along c, a contrast of 4 points.", "The absorption of a small sphere of it in water has no strong, clear peak between 0.5 and 5 eV, but rises to 107 μm² per μm³ by 5 eV. The sphere's plasmon needs ε₁ near −3.5 and a small ε₂.", "From 5.94 eV to 6.02 eV, ε₁ is negative for one polarisation and positive for another. But to count as hyperbolic it has to be larger in size than ε₂ in both, and no such range is 0.05 eV wide. Within that stretch it comes nearest at 5.98 eV, where ε is −0.05 + 3.5i across c and 0.05 + 3.7i along c."]}, "run_times": {"this_property": ["r²SCAN single point with independent-particle optics (14 atoms, 320 k-points, 183 bands, k·p interpolation between the k-points): 55 s on 16 vCPUs (AMD EPYC)."]}}